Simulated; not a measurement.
{"formula": "C16H11NOS2", "space_group": "P-1", "property": "refractive index and optical absorption", "method": {"name": "r²SCAN+rVV10 by independent particles, moved to HSE06's gap, without excitons, local fields, phonons or spin–orbit coupling", "program": "dft", "known_error": "In our tests on three crystals of molecules or rare-gas atoms the refractive index was 6 to 9% too high, partly because their relaxed cells are denser than the measured ones."}, "notes": ["Local fields, which are strong in a molecule or a molecular ion, would lower the index most along its bonds, and can halve the birefringence, though they hardly changed a carbonate's.", "The onsets rest on HSE06's gap, which is too narrow in such crystals, and leave out excitons, which lower a real edge and so take back much of that error, or reverse it. In our two tests, that gap lay 0.3 and 0.4 eV above the measured edge of absorption.", "The remaining notes are on the crystal's structure and ground state.", "In a crystal of molecules, the gap in r²SCAN+rVV10 was typically 35 to 45% narrower than by G₀W₀ in our tests."], "structure": {"cell": {"a": 8.608, "b": 8.498, "c": 10.204, "alpha": 87.37, "beta": 67.83, "gamma": 70.74}, "sites": [["C", "2i", 0.0507, 0.3666, 0.3054], ["C", "2i", 0.1054, 0.0102, 0.7241], ["C", "2i", 0.1236, 0.5607, 0.5787], ["C", "2i", 0.1382, 0.879, 0.8079], ["C", "2i", 0.2298, 1.0038, 0.5876], ["C", "2i", 0.278, 0.3215, 0.0259], ["C", "2i", 0.2672, 0.4207, 0.5666], ["C", "2i", 0.2884, 0.2048, 0.9284], ["C", "2i", 0.2953, 0.7435, 0.7571], ["C", "2i", 0.3874, 0.8682, 0.5367], ["C", "2i", 0.407, 0.4016, 0.4314], ["C", "2i", 0.3914, 0.8916, 0.1535], ["C", "2i", 0.4319, 0.3324, 0.0342], ["C", "2i", 0.4032, 0.7738, 0.0569], ["C", "2i", 0.4233, 0.7377, 0.621], ["C", "2i", 0.4541, 0.097, 0.84], ["H", "2i", -0.0169, 0.1166, 0.7644], ["H", "2i", 0.0397, 0.8821, 0.9133], ["H", "2i", 0.1679, 0.1971, 0.9228], ["H", "2i", 0.2048, 0.1029, 0.5196], ["H", "2i", 0.2716, 0.3376, 0.6497], ["H", "2i", 0.2632, 0.9771, 0.2223], ["H", "2i", 0.2833, 0.7649, 0.0507], ["H", "2i", 0.3201, 0.64, 0.8211], ["H", "2i", 0.4221, 0.4216, 0.1119], ["H", "2i", 0.4624, 0.0011, 0.7686], ["H", "2i", 0.4826, 0.8643, 0.4302], ["O", "2i", 0.1711, 0.2541, 0.3214], ["N", "2i", 0.3733, 0.5219, 0.3473], ["S", "2i", 0.0654, 0.455, 0.1404], ["S", "2i", 0.1741, 0.6574, 0.4247]], "relaxed_in": "r²SCAN+rVV10", "starting_structure": "a measured one from the Crystallography Open Database"}, "values": {"refractive_index_at_long_wavelengths": 1.92, "electronic_permittivity": 3.69, "refractive_index_at_589_nm": 2.0, "refractive_index_at_589_nm_by_polarisation": {"at 38° from b": 1.73, "at 31° from c": 2.02, "at 52° from a": 2.23}, "birefringence_at_long_wavelengths": 0.423, "birefringence_at_589_nm": 0.494, "abbe_number": 14, "onset_of_direct_absorption_at_1_per_μm_eV": 3.37, "onset_above_band_gap_eV": 0.03, "onset_of_direct_absorption_at_10_per_μm_eV": 3.51, "direct_absorption_at_589_nm_per_μm": 0, "efficiency_of_an_ideal_solar_cell_0.5_μm_thick_by_direct_absorption_percent": 1.9}, "ground_state": {"method": "r²SCAN+rVV10", "program": "dft", "energy_above_hull_meV_per_atom": 221, "magnetic_order": "none"}, "notes_on_the_results": {"notes": ["Every transition is moved up by 0.70 eV, which makes the least direct gap 3.34 eV, as in HSE06. That is also its band gap, to within 0.02 eV.", "The transition across r²SCAN+rVV10's least direct gap, at Γ, is forbidden or nearly so: its Kane energy 2|p|²/m is under 0.01 eV. The first transition at that point whose mean Kane energy is 1 eV or more lies 1.19 eV higher.", "Some polarisation reaches 1 per μm at 3.35 eV, and at 3.58 eV all of them do, a spread of 0.23 eV. The first polarisation lies at 32° from a and the last at 38° from c, 84° apart.", "Up to 10 eV, the mean ε₂, smoothed by 0.1 eV, has peaks of 1.9 at 3.6 eV, 5.1 at 4.7 eV and 5.0 at 5.4 eV.", "The remaining notes are on the crystal's structure and ground state.", "Its volume ends 8% smaller than in the measured structure from which it began. The calculation leaves out thermal and zero-point expansion."]}, "run_times": {"this_property": ["HSE06 single point with band energies (62 atoms, 18 k-points, bands at 6 k-points): 38 s on 32 vCPUs (Intel Xeon).", "r²SCAN+rVV10 single point with independent-particle optics (62 atoms, 36 k-points, 252 bands, k·p interpolation between the k-points): 74 s on 16 vCPUs (Intel Xeon).", "r²SCAN+rVV10 single point with independent-particle optics (62 atoms, 36 k-points, 1 k-point for the optics, 88 empty bands): 54 s on 16 vCPUs (Intel Xeon).", "Together these used 54 vCPU-minutes."]}}